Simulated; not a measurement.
{"formula": "ZnMn(SeO4)2", "space_group": "I-4m2", "property": "band gap and magnetic moments under pressure", "method": {"name": "r²SCAN+U (U = 1.7 eV on Mn), from cells of slightly less and more volume with the shape and atoms relaxed, at 0 K", "program": "dft", "known_error": "In our tests of r²SCAN on nine mostly stiff crystals without moments, the gap's dE/d ln V was on average 1.0 eV from the measured one and its dE/dP 7 meV per GPa, though a soft crystal's error per GPa can be many times that, and those tests say nothing of a magnet's slopes."}, "notes": ["The remaining notes are on the crystal's structure and ground state.", "In our tests on oxides of divalent Mn or Ni, the gap in r²SCAN with a U was mostly too narrow, by up to 1.8 eV.", "r²SCAN+U can choose the wrong magnetic order, or give one to a crystal that really has none."], "caution": "Some of these results are doubtful; see the notes after them.", "structure": {"cell": {"a": 6.844, "c": 6.066}, "sites": [["Zn", "2a", 0, 0, 0], ["Mn", "2c", 0, 0.5, 0.25], ["Se", "2b", 0, 0, 0.5], ["Se", "2d", 0, 0.5, 0.75], ["O", "8i", 0.1837, 0, 0.6757], ["O", "8i", 0.314, 0, 0.077]], "relaxed_in": "r²SCAN+U (U = 1.7 eV on Mn)", "starting_structure": "a calculated one from the Alexandria database"}, "values": {"gap_slope_with_pressure_meV_per_GPa": -57.8, "gap_slope_with_log_volume_eV": 4.86, "least_direct_gap_slope_with_log_volume_eV": 5.01, "log_moment_slope_with_log_volume": 0.05, "hydrostatic_bulk_modulus_GPa": 83.9}, "ground_state": {"method": "r²SCAN+U", "program": "dft", "energy_above_hull_meV_per_atom": 118, "band_gap_eV": 2.43, "magnetic_order": "antiferromagnetic"}, "notes_on_the_results": {"notes": ["With 2% less and more volume (steps of 0.02 in ln V), and the shape and atoms relaxed, in the same magnetic order, the pressure changes by +1.84 and −1.52 GPa, which is a bulk modulus of 83.9 GPa. Each 1% of volume changes a by 0.52% and c by −0.05%.", "The r²SCAN+U gap changes by −100 meV when squeezed and by +94 meV when stretched, so dE/d ln V is 4.86 eV and dE/dP is −57.8 meV per GPa.", "The least direct gap changes by −103 meV when squeezed and by +98 meV when stretched, so its dE/d ln V is 5.01 eV and its dE/dP is −59.7 meV per GPa.", "The integral of the spin density's size, which is 0.41 μB per atom, changes by −0.11% when squeezed and by +0.10% when stretched, so d ln m/d ln V is 0.05.", "Its elastic constants didn't settle whether the structure is mechanically stable, and these results are for it with its symmetry kept."]}, "run_times": {"this_property": ["r²SCAN+U relaxation in a fixed cell, 8 runs (24 atoms, 144 k-points, spin-polarised): from 25 s (2 steps) to 41 s (4 steps) on 16 vCPUs (AMD EPYC), summing to 4.2 min.", "r²SCAN+U single point with band energies, 3 runs (24 atoms, 144 k-points, bands at 53 k-points, spin-polarised): 37 to 41 s each on 16 vCPUs, summing to 2.0 min.", "Together these used 99 vCPU-minutes."]}}